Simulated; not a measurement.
{"formula": "TiPt", "space_group": "Pmma", "property": "relaxed structure and ground state", "method": {"name": "revPBE+D3", "program": "dft", "in_general": "The crystal is relaxed with density functional theory in a plane-wave PAW code, using revPBE+D3, with spin. That is revPBE, a GGA functional, with the D3(BJ) correction for dispersion forces. DFT starts from a learned potential's guess (PET-MAD or PET-OMat) where that lies near the starting structure, and from the starting structure too where the guess goes far. A few collinear magnetic orders are tried wherever a moment survives, and the relaxation keeps the starting symmetry unless such an order lowers it. All this is at 0 K, for perfectly ordered crystals, without zero-point energy, spin–orbit coupling or a Hubbard U."}, "structure": {"cell": {"a": 4.543, "b": 2.723, "c": 4.78}, "sites": [["Ti", "2e", 0.25, 0, 0.1933], ["Pt", "2f", 0.25, 0.5, 0.6874]], "relaxed_in": "revPBE+D3", "starting_structure": "a calculated one from the Materials Project", "before_relaxation": {"space_group": "Pmma", "cell": {"a": 4.6, "b": 2.768, "c": 4.85}, "sites": [["Ti", "2e", 0.25, 0, 0.1988], ["Pt", "2f", 0.25, 0.5, 0.6878]]}}, "values": {"volume_Å3_per_atom": 14.78, "density_g_per_cm3": 13.64, "formation_energy_eV_per_atom": -0.96, "band_gap_eV": 0.0, "magnetic_order": "none"}, "notes_on_the_results": {"notes": ["Relaxed TiPt: space group Pmma, 4 atoms in the primitive cell, 14.78 Å³ per atom, 13.64 g/cm³", "Neighbours: Ti has 8 Pt (4 at 2.71, 2 at 2.73 and 2 at 2.78 Å) and 4 Ti (2 at 2.72 and 2 at 2.93 Å) [anticuboctahedron]. Pt has 8 Ti (4 at 2.71, 2 at 2.73 and 2 at 2.78 Å) and 4 Pt (2 at 2.72 and 2 at 2.89 Å) [anticuboctahedron].", "Formation energy: −0.960 eV per atom, from ω-Ti (space group P6/mmm; revPBE+D3 puts this form 19 meV per atom lower than hcp Ti) and fcc Pt (space group Fm-3m).", "Magnetism: no moments. No lower state came from starting with parallel or opposed spins.", "Band gap (revPBE+D3): none, so it is a metal. The density of states at the Fermi level, averaged over about 0.1 eV, is 0.94 per eV per atom."]}, "run_times": {"this_calculation": ["revPBE+D3 single point, 17 runs: from 3 s (4 atoms, 144 k-points, spin-polarised) to 19 s (8 atoms, 294 k-points, spin-polarised, light settings) on 4 vCPUs, summing to 2.5 min.", "revPBE+D3 relaxation (4 atoms, 600 k-points, 7 steps): 7 s on 4 vCPUs (AMD EPYC).", "revPBE+D3 relaxation (4 atoms, 3,400 k-points, 4 steps): 10 s on 16 vCPUs (AMD EPYC).", "revPBE+D3 single point with band energies (4 atoms, 672 k-points, bands at 569 k-points): 13 s on 4 vCPUs (AMD EPYC).", "s-dftd3, D3 dispersion energies at several volumes (4 atoms): 1 s on 4 vCPUs (AMD EPYC).", "Together these used 14 vCPU-minutes."]}}